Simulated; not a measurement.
{"property": "capture of carriers at a defect's level", "host": "rhombohedral LaAlO₃", "formula": "LaAlO3", "space_group": "R-3c", "defect": "Sc on a site of Al", "symbol": "Sc_Al", "level": "(+1/0)", "series": ["Capture at the levels of Sc_Al in rhombohedral LaAlO₃", "Capture at the (+1/0) level of Sc_Al in rhombohedral LaAlO₃, alone and with a neighbouring defect", "Capture at the (+1/0) level of defects on a site of Al in rhombohedral LaAlO₃", "Capture at the (+1/0) level of Sc on a cation's site, in several hosts"], "method": "Every value is calculated by DFT, and not measured, in our plane-wave PAW DFT code. Each is under its method's name: the screened hybrid HSE06; DD-r²SCAN, which is r²SCAN with a share of 1/ε∞ = 0.226 of unscreened exact exchange; the middle-range hybrid HISS; or plain r²SCAN, whose gap is too narrow. The cell has 160 sites, on r²SCAN's lattice, with one mean-value k-point and smooth cutoffs centred on 510 eV (HSE06 and HISS) and 540 eV (DD-r²SCAN and r²SCAN). Each charge's start came from a search of many sites, shapes and spins in r²SCAN and HSE06. HSE06 relaxed those starts. To find two states that a downhill path joins, one charge's structure is then given the other charge and relaxed. Each method relaxed both states at those spins, and followed each along the line through the minima, with closed shells kept unpolarised. Lower electronic states were searched for at both minima's structures, and not at the other points. The points take a looser SCF tolerance than the default, which moved a test's energy by under 0.2 meV. Where the carrier leaves its orbital on the defect, the difference of the two curves is extended as a straight line. Levels have Kumagai and Oba's correction (Phys. Rev. B 89, 195205), and count from that method's own band edges. The ions beyond the cell are added, as a second vibration that a point charge displaces, to the relaxation energies, Huang–Rhys factors, light, barriers and cross-sections. Cross-sections follow Alkauskas, Yan and Van de Walle (Phys. Rev. B 90, 075202), on each method's anharmonic curves. All take HSE06's electron–phonon coupling with the bands within 26 meV of the edge, uncorrected for the cell's charge, and a point charge's Sommerfeld factor at HSE06's harmonic mean mass. That analysis is by our own code. There is no spin–orbit coupling, dispersion term, vibrational entropy or narrowing of the gap by vibrations.", "lab_check": {"result": "This kind missed most of the marks that were set before it was compared with measurements. Only its levels passed. The figures are HSE06's, mostly for Si, Ge and GaN, and no gate oxide or silicon nitride was checked.", "levels": "Passed in HSE06 and DD-r²SCAN, and missed in the other two. 55 of 57 were found, and missed by 0.13 eV on average (10% of the gap), and by up to 0.67. DD-r²SCAN's missed by 0.13, HISS's by 0.18 and r²SCAN's by 0.28. Differences within a host missed by 0.14 eV, which is 90% of their mean size, though those over 0.2 eV had the right sign in 93% of pairs. The only three in oxides (Ga₂O₃ and ZnO) were all about 0.4 eV too shallow (34 to 71% of their depth). HSE06's gaps of GaN and AlN are 8% too narrow, and the other hybrids' 5 to 16% too wide. Oxides' gaps may be further off.", "relaxation_energies": "Missed. 20 were too large by 0.17 eV on average (53% of the measured mean), as an offset and not a factor, and the other hybrids' were larger still. In GaN about 0.07 eV of that comes from how the measured ones are defined. Changes within a host were good to 28%, and those over 0.1 eV had the right sign in 96% of pairs. Ten phonon energies were 37% too low, largely as they leave out the ions beyond the cell.", "light": "Missed. All 16 energies were too low, by 0.45 eV on average (17%; DD-r²SCAN's missed by 12% and HISS's by 11%) and by up to 1.3 in ZnO, though changes over 0.2 eV within a host all had the right sign. Ten widths in GaN were within 11% on average, but their order was unreliable.", "cross_sections": "Missed badly. 30 of 44 got a value. The 16 that release under three times their relaxation energy were off by a median factor of 10, and by up to 10⁵. The other 14 were off by a median factor of about 6,000, and by up to 10¹⁰ or more, nearly all too low, as were all 7 at attractive centres.", "barriers": "Missed. The cross-sections' own had a value for only 11, which missed by 0.02 eV on average, or as much as their size. Of the 16 classical barriers on the curves, 8 were under 0.1 eV, and the rest were 0.12 to 2.3 eV. So a high barrier or a small cross-section here doesn't show that the real capture is slow."}, "known_error": "A random sample, of 69 levels of 25 defects, was repeated in HSE06 in a cell about twice as large, at one k-point. In gaps over 2 eV the levels moved by 0.3% of the gap on average, the relaxation energies by 1.5% of their mean and the barriers by 5% of theirs. In narrower gaps those were 1.3%, 7% and 27%, the last mostly in a few cases. Cross-sections typically moved under twofold, but at worst by over 10⁵ (in Ge). By the later, fuller set of those repeats, about one in nine distances between the minima, and one in seven Huang–Rhys factors, moved by 10% or more. Searching 26 crossings in all coordinates changed their barriers by about 20% of their mean, and lowered 5 by over 0.1 eV. In a small cell, VASP's HSE06 repeated 172 sums of the two relaxation energies to 0.3% of their mean in the wider gaps, and to 0.5% in the narrower. In one more it ended in another electronic state, and was 55% higher. A barrier that rests on an extended curve is rough. Searching 47 defects again, with three times the random moves, found a state that was over 0.1 eV lower at 5 of their 154 stable charges (3%), all in oxides.", "definitions": "Q is the mass-weighted distance along the straight line from the higher charge's minimum (x = 0) to the lower's (x = 1). A charge's relaxation energy is its energy at the other's structure above its own minimum. Its phonon energy is from the cell's curvature along Q about that minimum, and its Huang–Rhys factor counts the phonons in its relaxation. A barrier on the curves is the least classical energy at which the two states meet, with the carrier at its band's edge. Tunnelling or a crossing off the line can make a real activation energy far lower, and a repulsive centre's field adds to it. Marcus's is (released − λ)²/4λ, for the mean relaxation energy λ, where the two are within twofold. A capture is inverted if it releases more than the final charge's relaxation energy. Light's energies are vertical ones, between the level and that band's edge. They're given where they lie in the gap and both charges keep the carrier on the defect, and don't show that it glows. A width is at half height, for a Gaussian. It takes one vibration along the line for all those in the cell, and so is narrower than they would give wherever soft and stiff ones both take part. A cross-section is for direct capture by many phonons alone, into one final structure, and is the coefficient over √(3kT/m), with the density-of-states mass. It leaves out capture through excited or hydrogen-like states, other vibrations, Auger capture and light, so a real one can be far larger. The carrier is taken to be in its band, though many oxides trap holes by themselves. A host's atom between the sites, with an empty site beside it, has sometimes just swung aside by about 1 Å, with its bonds whole. A small v is a vacancy.", "band_gap_eV": {"HSE06": 5.47, "DD-r²SCAN": 6.24, "HISS": 6.16, "r²SCAN": 4.39}, "level_above_valence_band_eV": {"HSE06": 0.12, "DD-r²SCAN": 0.54, "HISS": 0.47}, "distance_between_the_minima_u½Å": {"HSE06": 2.45, "DD-r²SCAN": 2.56, "HISS": 2.7}, "longest_move_of_an_atom_Å": {"HSE06": 0.19, "DD-r²SCAN": 0.2, "HISS": 0.22}, "part_of_each_relaxation_energy_from_ions_beyond_the_cell_eV": 0.33, "states": [{"charge": 1, "net_spin_μB": 1, "structure_in_HSE06": "One Sc lies on a 6-fold site of Al, with 6 O at 2.01 to 2.09 Å.", "relaxation_is_a_rough_one_from_an_extended_curve_in": "HSE06, DD-r²SCAN and HISS", "relaxation_energy_eV": {"HSE06": 0.79, "DD-r²SCAN": 1.0, "HISS": 1.21}, "phonon_energy_meV": {"HSE06": 27, "DD-r²SCAN": 30, "HISS": 32}, "Huang_Rhys_factor": {"HSE06": 21.0, "DD-r²SCAN": 27.0, "HISS": 32.0}}, {"charge": 0, "net_spin_μB": 0, "structure_in_HSE06": "One Sc lies on a 6-fold site of Al, with 6 O at 2.02 Å.", "relaxation_energy_eV": {"HSE06": 1.17, "DD-r²SCAN": 1.31, "HISS": 1.44}, "phonon_energy_meV": {"HSE06": 35, "DD-r²SCAN": 36, "HISS": 36}, "Huang_Rhys_factor": {"HSE06": 29.0, "DD-r²SCAN": 32.0, "HISS": 35.0}}], "electron_capture": {"reaction": "Sc_Al(+1) + e⁻ → Sc_Al(0)", "centre": "attractive", "energy_released_eV": {"HSE06": 5.34, "DD-r²SCAN": 5.7, "HISS": 5.69}, "barrier_on_the_curves_eV": {"DD-r²SCAN": "over 2.5", "HISS": "over 2.5"}, "Marcus's_barrier_eV": {"HSE06": "over 2.5", "DD-r²SCAN": "over 2.5", "HISS": "over 2.5"}, "emitted_light_eV": {"HSE06": 4.17, "DD-r²SCAN": 4.39, "HISS": 4.25}, "its_width_at_0_K_eV": {"HSE06": 0.59, "DD-r²SCAN": 0.6, "HISS": 0.62}, "doubts_on_the_cross_section": "In HSE06 the capture releases over three times its relaxation energy, where one vibration gives far too little, and other routes usually take over. The coupling along the line is very weak, as it is where symmetry forbids it, so other vibrations, or a band just past the edge, may carry the capture. An attractive centre often captures much faster through its hydrogen-like states.", "direct_multiphonon_cross_section_at_300_K_cm²": {"HSE06": "under 1e-24", "DD-r²SCAN": "under 1e-24", "HISS": "under 1e-24"}, "in_HSE06": {"coupling_eV_per_u½Å": 0.0034, "coupling_taken_at": "Sc_Al(+1)", "Sommerfeld_factor_at_300_K": 4.6}}, "hole_capture": {"reaction": "Sc_Al(0) + h⁺ → Sc_Al(+1)", "centre": "neutral", "energy_released_eV": {"HSE06": 0.12, "DD-r²SCAN": 0.54, "HISS": 0.47}, "barrier_rests_on_an_extended_curve_in": "HSE06, DD-r²SCAN and HISS", "barrier_on_the_curves_eV": {"DD-r²SCAN": 0.06}, "Marcus's_barrier_eV": {"HSE06": 0.19, "DD-r²SCAN": 0.08, "HISS": 0.14}, "absorbed_light_that_frees_the_carrier_eV": {"HSE06": 1.29, "DD-r²SCAN": 1.86, "HISS": 1.91}, "direct_multiphonon_cross_section_at_300_K_cm²": {"HSE06": 2.8e-17, "DD-r²SCAN": 1.3e-15, "HISS": 1.2e-16}, "its_range_among_the_hybrids_in_decades": 1.7, "in_HSE06": {"coupling_eV_per_u½Å": 0.021, "coupling_taken_at": "Sc_Al(+1)", "Sommerfeld_factor_at_300_K": 1.0, "coefficient_at_300_K_cm³_per_s": 2e-10, "cross_section_cm²": {"150 K": 2.8e-18, "450 K": 8.9e-17}, "its_activation_energy_near_300_K_eV": 0.08}}, "agreement_between_methods": {"the_level_lies": {"in the gap's lower half": "HSE06, DD-r²SCAN and HISS"}, "the_lower_barrier_on_the_curves_is": {"the hole's": "HSE06, DD-r²SCAN and HISS"}, "the_electron's_capture_is": {"inverted": "HSE06, DD-r²SCAN and HISS"}, "the_hole's_capture_is": {"not inverted": "HSE06, DD-r²SCAN and HISS"}, "range_of_λ_among_the_hybrids_as_percent_of_its_mean": 30}, "atoms_in_HSE06": {"orbital_that_takes_the_carrier": "By Löwdin's projections at x = 0.5 and one k-point, which can make like atoms differ, it has 34% on O7 (mostly p), 15% on O6 (mostly p) and 13% on O8 (mostly p), and 28% on the half of the atoms that is furthest from the defect.", "bonds_and_near_distances_that_change_most_Å_from_+1_to_0": ["O6–O7 2.41 → 2.63", "La3–O6 2.919 → 2.723", "La2–O6 3.128 → 2.986", "La4–O8 2.791 → 2.663", "O7–La7 2.586 → 2.471", "La6–O8 2.594 → 2.480", "La5–O7 2.745 → 2.646"], "columns": "atom | place at x = 0, in Å from the defect's middle | move to x = 1, in Å | moments at x = 0 and 1, in μB | Bader charges likewise", "nearest_atoms": ["Sc1 | 0.00 0.00 0.00 | 0.00 -0.01 -0.02 | 0.01 0.00 | 2.09 2.08", "O1 | -1.52 0.58 -1.17 | -0.03 0.00 0.00 | 0.01 0.00 | -1.50 -1.51", "O2 | -0.28 1.63 1.14 | 0.01 -0.01 0.00 | 0.00 0.00 | -1.51 -1.51", "O3 | -1.29 -1.06 1.14 | -0.01 0.00 -0.01 | 0.00 0.00 | -1.51 -1.51", "O4 | 1.32 1.03 -1.14 | -0.03 0.01 -0.04 | 0.01 0.00 | -1.51 -1.51", "O5 | 0.30 -1.66 -1.12 | -0.04 0.01 -0.06 | 0.01 0.00 | -1.51 -1.51", "O6 | 1.57 -0.51 1.29 | -0.02 -0.10 -0.16 | 0.21 0.00 | -1.39 -1.51", "La1 | 2.75 1.64 1.03 | -0.03 -0.08 0.05 | 0.00 0.00 | 2.19 2.19", "La2 | -0.03 -3.19 1.08 | 0.03 0.03 0.00 | 0.00 0.00 | 2.19 2.19", "La3 | 2.76 -1.58 -1.16 | -0.03 0.00 0.03 | 0.00 0.00 | 2.19 2.19", "O7 | 2.85 0.00 3.26 | 0.05 -0.03 0.04 | 0.53 0.00 | -1.18 -1.59", "La4 | 2.67 1.54 7.64 | 0.01 -0.01 -0.02 | 0.00 0.00 | 2.20 2.19", "La5 | 2.66 -1.59 5.48 | 0.01 0.03 -0.04 | 0.00 0.00 | 2.20 2.19", "La6 | 5.36 3.09 5.44 | 0.00 -0.01 0.01 | 0.00 0.00 | 2.20 2.19", "La7 | 5.44 -0.01 3.23 | -0.07 0.00 0.04 | 0.01 0.00 | 2.20 2.19", "O8 | 4.08 0.84 5.34 | 0.04 0.10 0.13 | 0.13 0.00 | -1.51 -1.59"]}, "curves_in_HSE06": {"columns": "x | Q in u½Å | the cell's energy in eV above its own minimum, of Sc_Al(+1) | of Sc_Al(0). Brackets mark a point that the curve leaves out, as one charge's electrons are changing their state there or before it, and a dash one that wasn't obtained.", "points": ["-1.98 | -4.84 | 2.612 | 7.381", "-1.48 | -3.63 | 1.411 | 5.135", "-1.00 | -2.45 | 0.616 | 3.345", "-0.56 | -1.38 | 0.185 | 2.050", "0.00 | 0.00 | 0.000 | 0.845", "0.25 | 0.61 | 0.030 | 0.478", "0.50 | 1.22 | 0.100 | 0.213", "0.75 | 1.84 | (0.150) | 0.054", "1.00 | 2.45 | (0.134) | 0.000", "1.40 | 3.44 | (0.263) | 0.143", "1.83 | 4.47 | (0.700) | 0.605", "2.25 | 5.51 | (1.472) | 1.406", "2.69 | 6.59 | (2.642) | 2.608"]}, "host_crystal": {"primitive_cell_Å": ["-2.6844 1.5498 4.3704", "-2.6844 -1.5498 -4.3704", "0.0000 -3.0997 4.3704"], "supercell_matrix": [[-1, 1, -1], [-1, 1, 3], [3, 1, -1]], "nearest_image_Å": 13.1, "means_over_directions_in_r²SCAN": {"optical_permittivity": 4.42, "static_permittivity": 27.1, "mean_longitudinal_optical_phonon_meV": 78}, "masses_of_one_band_and_valley_in_HSE06": {"electron": {"density_of_states": 0.57, "harmonic_mean": 0.56}, "hole": {"density_of_states": 2.6, "harmonic_mean": 1.6}}}, "notes_on_the_results": {"notes_with_values_in_HSE06_unless_they_name_another_method": ["In r²SCAN a carrier spread over the cell on relaxing, so there are no values."]}, "run_times": ["HSE06 relaxation and search for lower electronic states in our DFT code, 3 runs (160 atoms): 24 to 34 s each on one H100.", "HSE06 in our DFT code: both charges' relaxations, the points of both curves, and the searches for lower electronic states (160 atoms): 213 s on one H100.", "HSE06 relaxation of the perfect supercell, and band edges in the primitive cell, in our DFT code (160 atoms): 13 s on one H100.", "HSE06 electron–phonon couplings with the band edges in our DFT code (160 atoms): 111 s on one H100.", "DD-r²SCAN in our DFT code: both charges' relaxations, the points of both curves, and the searches for lower electronic states (160 atoms): 279 s on one H100.", "DD-r²SCAN relaxation of the perfect supercell, and band edges in the primitive cell, in our DFT code (160 atoms): 14 s on one H100.", "HISS in our DFT code: both charges' relaxations, the points of both curves, and the searches for lower electronic states (160 atoms): 255 s on one H100.", "HISS relaxation of the perfect supercell, and band edges in the primitive cell, in our DFT code (160 atoms): 25 s on one H100.", "r²SCAN in our DFT code: both charges' relaxations, the points of both curves, and the searches for lower electronic states (160 atoms): 985 s on 32 vCPUs (AMD EPYC 9755).", "r²SCAN relaxation of the perfect supercell, and band edges in the primitive cell, in our DFT code (160 atoms): 40 s on 32 vCPUs (Intel Xeon)."]}